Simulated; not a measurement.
{"formula": "Sr3Ga2ZrO8", "space_group": "P-3m1", "property": "effective masses", "method": {"name": "r²SCAN without spin–orbit coupling or phonons, as the bare bands' conductivity masses, averaged over each edge's carriers at 300 K", "program": "The DFT code and BoltzTraP2 26.3.1", "known_error": "We have no test on bands as narrow as its holes', whose masses depend strongly on the functional, and whose real carriers often hop as small polarons, while in our tests the electrons' masses of 12 semiconductors were 8% off HSE06's."}, "notes": ["A carrier's mass is the harmonic mean over directions.", "The distance to the next band is the least at one k-point, among the states within 0.1 eV of the edge.", "The remaining notes are on the crystal's structure and ground state.", "The gap in r²SCAN is typically 20 to 30% too narrow, by our tests."], "structure": {"cell": {"a": 5.705, "c": 7.162}, "sites": [["Sr", "1a", 0, 0, 0], ["Sr", "2d", "1/3", "2/3", 0.3552], ["Ga", "2d", "1/3", "2/3", 0.7971], ["Zr", "1b", 0, 0, 0.5], ["O", "2d", "1/3", "2/3", 0.042], ["O", "6i", 0.1672, 0.8328, 0.6744]], "relaxed_in": "r²SCAN", "starting_structure": "a calculated one from the Alexandria database"}, "values": {"electron_mass_mₑ": 0.48, "electron_masses_by_direction_mₑ": {"in the ab plane": 0.48, "along c": 0.49}, "electron_density_of_states_mass_mₑ": 0.47, "effective_density_of_conduction_states_at_300_K_per_cm3": 8.1e+18, "conduction_bottom_at": "Γ", "distance_to_the_next_conduction_band_eV": 0.68, "hole_mass_mₑ": 6.5, "hole_masses_by_direction_mₑ": {"in the ab plane": 5.0, "along c": 18}, "hole_density_of_states_mass_mₑ": 9.4, "effective_density_of_valence_states_at_300_K_per_cm3": 7.2e+20, "valence_top_at": "K", "distance_to_the_next_valence_band_eV": 0.0}, "ground_state": {"method": "r²SCAN", "program": "dft", "energy_above_hull_meV_per_atom": 79, "magnetic_order": "none"}, "run_times": {"this_property": ["r²SCAN single point with band energies, 3 runs (14 atoms, 4×4×4 k-mesh): from 7 s (bands at 3 k-points) to 16 s (bands at 58 k-points) on 4 vCPUs (AMD EPYC), summing to 36 s.", "r²SCAN single point with band energies, 3 runs (14 atoms, 4×4×4 k-mesh): from 10 s (bands at 173 k-points) to 14 s (bands at 320 k-points) on 16 vCPUs (AMD EPYC), summing to 36 s.", "BoltzTraP2, band interpolation and Boltzmann transport (14 atoms, 4 bands, 236 irreducible k-points): 9 s on 4 vCPUs (AMD EPYC).", "Together these used 13 vCPU-minutes."]}}